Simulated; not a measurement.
{"step": "SiCl* + H* → HCl* + Si*", "face": "CoSi(100)", "about": "Part of a network of reactions for the thermal atomic layer deposition of CoSi on itself. The slab was cut from the crystal at rev-vdW-DF2's lattice (a = 4.419 Å), and is 7.5 Å thick, with its lowest 50% of atoms held and Co and Si outermost. In rev-vdW-DF2 it had the lowest surface energy, by only 1 to 3%, of 29 endings of 6 low-index faces that aren't polar, each in its smallest cell, at chemical potentials midway between those of the film's equilibria with its two neighbouring solids. In rev-vdW-DF2's tests of this slab with Cl, CO and an adatom, a finer k-mesh than the energies' moved an energy of adsorption by up to 0.008 eV (0.5%), a wider cell (where the site was the same) by 0.005 eV (0.3%), and more held layers by 0.01 eV (0.7%), where the percentages are of those energies' mean size. The clean slab has no moment in rev-vdW-DF2, but r²SCAN+rVV10 has a magnetic state that is 20 meV an atom lower, which isn't used.", "method": "Plane-wave PAW DFT in our DFT code. rev-vdW-DF2 made the structures and vibrations, from starts that learned potentials proposed, and r²SCAN+rVV10, optB88-vdW and RPBE are single points on those structures. optB88-vdW is close kin to rev-vdW-DF2, so their agreement shows little, and RPBE has no dispersion, so it binds large fragments too weakly. A star marks what is adsorbed. Each fragment is alone in its cell on a clean face, where a film that grows is crowded and rough. Energies are electronic, with no zero-point energy unless they say so. The slab is Co48Si48, with its lowest 48 atoms held, in a cell of 1.17 nm² by 25 Å, with a dipole correction. Its k-mesh is 2×2 shifted for structures and 3×3 for energies, which are extrapolated from a Gaussian smearing of 0.2 eV. Each energy had a search for lower electronic states. rev-vdW-DF2's also tested for a magnet, and the other methods have spin only where it found one. Wavenumbers are with the slab held still, so by the reduced mass the stretch of a bond to one of its atoms is too low, by up to about half where that atom is much the lighter. Reactants and products are each at their lowest found, and apart, from runs that aren't among those timed here. Atoms count as bonded within 1.22 times the sum of their covalent radii plus 0.1 Å, and hollows of different stacking aren't told apart.", "search": "The learned potential PET-MAD began 18 scans and 40 guesses with the bonds half made, and refined the lowest, which it also tried at 24 other places. Another learned potential climbed from 32 copies of the lowest tops. DFT tried 1 of the lowest paths, and a lower one may exist. Moves between sites and conformers are taken to be faster than the step. One calculator jumped between all these structures, which is the likely cause of any warning on its trajectory's energy.", "known_errors": ["Against 15 barriers of small molecules on Ru, Rh, Ir and NiAl, derived from measurements (three are those of functionals that match molecular beams, one of them RPBE), the mean absolute error was 0.41 eV (46% of the mean size) in rev-vdW-DF2, 0.50 (55%) in r²SCAN+rVV10, 0.35 (39%) in optB88-vdW and 0.16 (18%) in RPBE. On average rev-vdW-DF2 put the 7 from the gas 0.56 eV (77%) too low, the 5 splittings on the surface 0.29 eV (31%) too low and the 3 recombinations 0.28 eV (22%) too high. In rev-vdW-DF2, 29 differences between them of over 0.2 eV (0.87 on average) were 58% off, and 86% had the right sign. So rev-vdW-DF2 missed our pass mark (0.2 eV and 25%, with differences under 50% off and 85% right in sign). RPBE met it. Trends between faces are barely tested. No measured case had a halogen, a precursor or a large ligand, or was on Mo or a silicide.", "A random 162 steps were searched again on PET-MAD alone, about three times as hard and from another seed. In rev-vdW-DF2 its top was over 0.1 eV lower (about 14% of a typical barrier) in 24, and that much higher in 11. Only 10 of the lower ones were converged saddles that lead to the products, and those were at most 0.5 eV lower.", "As a test of the program alone, VASP made r²SCAN+rVV10 single points on the same structures for 1099 steps of smaller fragments without spin. Its barriers differed from our DFT code's by a mean 0.004 eV (0.6% of their mean size), and by at most 0.03."], "outcome": "The top is a saddle that was converged on DFT's forces, with a negative curvature along its mode. DFT relaxations from its two sides gave the structures before and after it. Those could stop at 0.05 eV/Å, so either may be a shelf and no true minimum.", "top_above_the_reactants_eV": {"rev-vdW-DF2": 1.04, "r²SCAN+rVV10": 1.12, "optB88-vdW": 1.07, "RPBE": 1.06, "range": "0.08 eV, 7% of their mean size (0.08 eV without RPBE)"}, "reaction_energy_eV": {"rev-vdW-DF2": 0.96, "r²SCAN+rVV10": 0.96, "optB88-vdW": 0.97, "RPBE": 0.86, "range": "0.11 eV, 12% of their mean size (0.01 eV without RPBE)", "signs": "agree"}, "rates": {"about": "By transition-state theory, at kT/h over the highest in free energy of the top and the two sides, with no tunnelling, diffusion or count of equivalent paths. Where two fragments meet, a constant is per site, and is to be multiplied by both coverages. The adsorbate's atoms vibrate harmonically on a rigid slab, with imaginary modes and those under 50 cm⁻¹ raised to that, which understates the entropy of what is loosely bound.", "°C": [200, 300, 400], "forward": {"rev-vdW-DF2_zero_point_change_to_the_top_eV": -0.08, "rev-vdW-DF2_prefactor_over_the_top_at_300_°C_per_s": "9.1e+12", "log10_rate_constant_per_s": {"rev-vdW-DF2": [2.7, 4.5, 5.8], "r²SCAN+rVV10": [1.8, 3.8, 5.2], "optB88-vdW": [2.3, 4.2, 5.6], "RPBE": [2.5, 4.4, 5.7], "range": [0.9, 0.7, 0.6], "range_without_RPBE": [0.9, 0.7, 0.6]}}, "backward": {"rev-vdW-DF2_zero_point_change_to_the_top_eV": -0.1, "rev-vdW-DF2_prefactor_over_the_top_at_300_°C_per_s": "8.2e+11", "log10_rate_constant_per_s": {"rev-vdW-DF2": [12.2, 12.1, 12.1], "r²SCAN+rVV10": [11.3, 11.4, 11.5], "optB88-vdW": [11.9, 11.9, 12.0], "RPBE": [10.9, 11.1, 11.2], "range": [1.3, 1.0, 0.9], "range_without_RPBE": [0.9, 0.7, 0.6]}}}, "in_rev-vdW-DF2": {"apart": {"SiCl*": "Si to 2 Co and 3 Si; Cl to 1 Co", "H*": "H to 1 Co and 1 Si", "HCl*": "Cl to 1 Co", "Si*": "Si to 3 Co and 2 Si"}, "along_the_path": {"before": {"eV_against_the_top_on_the_structures_mesh": -1.05, "parting_Si1–Cl2_Å": 2.45, "forming_Cl2–H3_Å": 3.38, "bonded": "Si to 2 Co and 3 Si; Cl to 1 Co; H to 1 Co and 1 Si"}, "top": {"eV_against_the_top_on_the_structures_mesh": 0.0, "parting_Si1–Cl2_Å": 3.53, "forming_Cl2–H3_Å": 1.52, "bonded": "Si to 2 Co and 2 Si; Cl to 1 Co"}, "after": {"eV_against_the_top_on_the_structures_mesh": -0.11, "parting_Si1–Cl2_Å": 3.79, "forming_Cl2–H3_Å": 1.32, "bonded": "Si to 2 Co and 2 Si; Cl to 1 Co"}}, "at_the_top": {"bonds_to_the_slab_Å": {"Si1–Co(s)": [2.34, 2.49], "Si1–Si(s)": [2.44, 2.44], "Cl2–Co(s)": [2.37]}, "own_bonds_Å": {"Cl2–H3": 1.52}, "bader_charge_e": -0.05, "bader_charges_e": {"Si1": 0.17, "Cl2": -0.39, "H3": 0.17}, "work_function_eV": {"clean": 4.79, "with_it": 4.99}, "d_band_centre_of_the_bonded_atoms_when_clean_eV": -1.15, "largest_move_of_a_slab_atom_Å": 0.22, "wavenumbers_cm-1": "681i 92 106 138 233 261 286 535 859", "structure_Å": "Si1 0.00 0.00 1.24; Cl2 2.04 -2.76 2.09; H3 3.00 -1.81 1.39; Co(s) 0.51 -1.11 -0.93; Si(s) -0.55 1.20 -0.82; Si(s) 2.11 0.44 0.08; Co(s) -1.92 -0.48 -0.02; Co(s) 1.16 -3.61 0.06"}}, "run_times": ["a search for a fragment's poses with the learned potential PET-MAD (98 atoms): 176 s on 16 vCPUs (AMD EPYC).", "a search for a step's saddles with the learned potential PET-MAD (99 atoms): 2,487 s on 16 vCPUs (AMD EPYC).", "rev-vdW-DF2 search for a saddle and its ends in our DFT code, with the learned potential PET-MAD choosing the steps (99 atoms): 632 s on 16 vCPUs (AMD EPYC).", "rev-vdW-DF2 relaxation of a slab in our DFT code (96 atoms): 26 s on 16 vCPUs (AMD EPYC).", "rev-vdW-DF2 single point on a slab in our DFT code, with a search for lower electronic states, 3 runs (96 to 99 atoms): 18 to 718 s each on 16 vCPUs (AMD EPYC).", "r²SCAN+rVV10 single point on a slab in our DFT code, with a search for lower electronic states, 2 runs (96 to 99 atoms): 173 to 180 s each on 16 vCPUs (AMD EPYC).", "optB88-vdW single point on a slab in our DFT code, with a search for lower electronic states, 2 runs (96 to 99 atoms): 42 to 63 s each on 16 vCPUs (AMD EPYC).", "RPBE single point on a slab in our DFT code, with a search for lower electronic states, 2 runs (96 to 99 atoms): 36 to 62 s each on 16 vCPUs (AMD EPYC).", "searches for saddles and their ends with a learned potential, and not DFT (99 atoms): 25 s on one shared H100.", "rev-vdW-DF2 force constants of an adsorbate by finite differences in our DFT code (99 atoms): 374 s on 16 vCPUs (AMD EPYC)."]}